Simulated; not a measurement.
{"formula": "RbBF4", "space_group": "Pnma", "property": "quasiparticle band gap", "method": {"name": "G₀W₀ from r²SCAN, without phonons or spin–orbit coupling, but for the values that name the coupling", "program": "our DFT code", "known_error": "In our tests on 11 crystals to which it gave over 7 eV, G₀W₀ from r²SCAN missed the measured band gap by 0.45 eV on average and by up to 0.9, and was too wide in all five oxides and too narrow in three of four fluorides."}, "notes": ["For the gap with spin–orbit coupling, each band edge is moved as the coupling moves it in r²SCAN.", "Excitons absorb light below this gap: in our calculations on halides by 0.1 eV in a network with a narrow gap, as in PbI₂, and by 0.5 to 2.3 eV where the gap is wide or the complexes are separate, as in NaCl, LiF and Cs₂TiBr₆.", "Our DFT code gives the quasiparticle levels, and our own scripts extrapolate them in plane waves and k-points and interpolate them onto a denser mesh of k-points.", "Coordinates of k are in the reciprocal axes of the conventional cell."], "caution": "Some of these results are doubtful; see the notes after them.", "values": {"band_gap_eV": 13.46, "gap_type": "indirect, but nearly direct", "valence_top_at": "zone-boundary point k = (0.5, 0, 0.5)", "conduction_bottom_at": "Γ", "least_direct_gap_eV": 13.49, "least_direct_gap_at": "Γ", "numerical_error_eV": 0.17, "quasiparticle_weight_at_valence_top": 0.84, "quasiparticle_weight_at_conduction_bottom": 0.91, "gap_between_the_same_states_in_r²SCAN_eV": 8.95, "gap_between_the_same_states_with_bare_exchange_eV": 20.3, "band_gap_with_spin_orbit_eV": 13.46, "least_direct_gap_with_spin_orbit_eV": 13.48}, "structure": {"cell": {"a": 9.089, "b": 5.514, "c": 7.246}, "sites": [["Rb", "4c", 0.1858, 0.25, 0.1601], ["B", "4c", 0.0617, 0.25, 0.6934], ["F", "4c", 0.173, 0.25, 0.5599], ["F", "4c", 0.4228, 0.25, 0.8882], ["F", "8d", 0.0772, 0.0428, 0.8057]], "relaxed_in": "r²SCAN", "starting_structure": "a calculated one from the Materials Project"}, "ground_state": {"method": "r²SCAN", "program": "our DFT code", "energy_above_hull_meV_per_atom": 0, "band_gap_eV": 8.95, "magnetic_order": "none"}, "notes_on_the_results": {"notes": ["Other k-points, in another valley or along a flat band, lie so near an edge in energy that whether the gap is direct is too close to tell. Taken at face value, the valence band is about as high at the zone-boundary point k = (0, 0, 0.5) as at the zone-boundary point k = (0.5, 0, 0.5).", "In r²SCAN the valence-band top is at a point near k = (0, 0, 0.33), where G₀W₀'s band is too near its own top to tell which is higher.", "On 16 k-points, with the screening and the empty bands cut off at 100 eV, G₀W₀'s gap is an unconverged 12.60 eV. Extrapolating the mesh, from 8 and 16 points, changes that by 0.00 eV. Extrapolating the basis, by runs with harder PAW files and cutoffs of up to 260 eV on a coarser mesh, and by a remainder that is fitted to higher cutoffs in small cells, changes it by +0.86 eV. The numerical error is about ±0.17 eV, mostly from the basis.", "Leaving out phonons usually makes so wide a gap wider than the real one, but G₀W₀ itself can fall short here, and the two errors then partly cancel: against measured gaps with the phonons' narrowing removed, G₀W₀ from r²SCAN was 0.3 eV too narrow in MgO and 0.9 in LiF.", "Spin–orbit coupling changes r²SCAN's gap by under 0.02 eV.", "The remaining notes are on the crystal's structure and ground state.", "Only estimates put some other structures of this formula higher, so one may still be lower. They rest partly on a stored DFT result in ABINIT's r²SCAN, shifted by a fit to the scale of our DFT code's r²SCAN, and partly on a structure that a learned potential relaxed, and DFT didn't."]}, "run_times": {"this_property": ["Our DFT code, G₀W₀@r²SCAN quasiparticle energies with their ground state, 4 runs (24 atoms): from 28 s (2 k-points, 905 bands, 100 eV screening cutoff) to 2.0 min (2 k-points, 1,828 bands, 165 eV screening cutoff) on 4 vCPUs (Intel Xeon), summing to 4.7 min.", "Our DFT code, G₀W₀@r²SCAN quasiparticle energies with their ground state, 2 runs (24 atoms): 57 s (16 k-points, 905 bands, 100 eV screening cutoff) and 91 s (2 k-points, 3,537 bands, 260 eV screening cutoff) on 16 vCPUs (Intel Xeon).", "Our DFT code, r²SCAN single point with band energies, 2 runs (24 atoms, 36 k-points): 12 s (bands at 1 k-point) and 18 s (bands at 2 k-points) on 4 vCPUs.", "Our DFT code, r²SCAN+SOC single point with band energies (24 atoms, 36 k-points, with a search for the band edges over many further k-points): 29 s on 16 vCPUs (Intel Xeon).", "Together these used 68 vCPU-minutes."]}}